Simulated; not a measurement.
{"formula": "FeCoSb6", "space_group": "C2/m", "property": "relaxed structure and formation energy", "method": {"name": "r²SCAN", "program": "dft", "known_error": "On magnetic metals in our tests, it missed measured formation enthalpies by 0.08 eV per atom and volumes by 2% on average. Its competing phases and elements may have used any of our builds. Put on one zero, their energies agreed within 0.13 meV per atom in nine of ten, but about one magnetic run in fifty ended in another state."}, "notes": ["A learned potential took the relaxation's first steps, and DFT finished it. No distortion of lower symmetry was looked for, except any that an order of spins or orbitals brings, so the crystal may be unstable against one.", "The values with spin–orbit coupling rest on a further run, with no atom moved and the spins started along c. All the others leave it out.", "The hull is built from a list of measured and predicted phases of these elements, in the same method. Most of those were relaxed by a learned potential and then loosely by DFT, which in a few left the potential's cell as it was.", "In our tests the cohesive energies of 22 transition metals missed by 0.4 eV per atom on average, and a compound carries its elements' errors in proportion.", "A label such as Sb1 counts that element's sites, in the structure's order.", "Our list of phases has no other structure of this formula, so none was compared.", "r²SCAN puts the magnetic metals Cr, Fe and Co too low in energy beside many of their compounds, so one that has been made can seem unstable, most of all where that element is among its competing phases. In our tests, the formation energies of CoSb, Co₂P, Zr₂Co, HfCo₂, FeGe, FeSi and Cr₃Si lay about 0.1 to 0.2 eV per atom above measured ones, but those of Pt's alloys with Cr or Fe (CrPt₃, FePt, FePt₃ and Fe₃Pt) lay about as far below.", "r²SCAN can give a metal moments that are too large, or that the real one lacks, and can choose the wrong order."], "caution": "Some of these results are doubtful; see the notes after them.", "values": {"formation_energy_eV_per_atom": -0.045, "energy_above_hull_meV_per_atom": 26, "cohesive_energy_eV_per_atom": 3.13, "band_gap_eV": 0.0, "states_at_fermi_level_per_eV_per_atom": 0.05, "unenhanced_sommerfeld_coefficient_mJ_per_K2_per_mol_of_atoms": 0.12, "density_g_per_cm3": 7.41, "volume_Å3_per_atom": 23.68, "magnetic_order": "antiferromagnetic", "kind_of_order_is_decided_in_this_method": true, "net_moment_μB_per_formula_unit": 0.0, "formation_energy_with_spin_orbit_eV_per_atom": -0.041, "band_gap_with_spin_orbit_eV": 0.0, "states_at_fermi_level_with_spin_orbit_per_eV_per_atom": 0.06, "dimensions_of_bonding": 3, "is_polar": false, "nearest_neighbours_Å": {"Co–Sb": 2.53, "Fe–Sb": 2.56}, "neighbours": {"Fe": "6 Sb (4 at 2.56 and 2 at 2.57 Å) [octahedron, angles 84 to 96°]", "Co": "6 Sb (2 at 2.53 and 4 at 2.54 Å) [octahedron, angles 86 to 94°]", "Sb1": "2 Fe at 2.56 Å (126° apart) and 2 Sb at 2.89 and 3.00 Å", "Sb2": "2 Co at 2.54 Å (128° apart) and 2 Sb at 2.89 and 3.00 Å", "Sb3": "1 Co at 2.53 Å, 1 Fe at 2.57 Å and 2 Sb at 2.88 and 2.99 Å", "Sb4": "1 Co at 2.54 Å, 1 Fe at 2.56 Å (Co–Sb–Fe 127°) and 2 Sb at 2.89 and 2.99 Å"}, "lowest_mixture_of_other_formulas": [{"formula": "CoSb3", "space_group": "Im-3", "share_of_atoms": 0.5, "formation_energy_eV_per_atom": -0.142, "structure_is_from": "the Materials Project"}, {"formula": "Sb", "share_of_atoms": 0.375}, {"formula": "Fe", "share_of_atoms": 0.125}], "energy_above_that_mixture_meV_per_atom": 26}, "structure": {"cell": {"a": 12.82, "b": 9.114, "c": 9.111, "beta": 134.62}, "sites": [["Fe", "4e", 0.25, 0.25, 0], ["Co", "4f", 0.25, 0.25, 0.5], ["Sb", "4i", 0.1592, 0, 0.8191], ["Sb", "4i", 0.1689, 0, 0.5119], ["Sb", "8j", 0.0017, 0.3418, 0.3375], ["Sb", "8j", 0.1581, 0.1641, 0.1604]], "relaxed_in": "r²SCAN", "before_relaxation": {"source": "a calculated one from the Alexandria database", "space_group": "C2/m", "cell": {"a": 12.9, "b": 9.15, "c": 9.137, "beta": 134.84}, "sites": [["Fe", "4e", 0.25, 0.25, 0], ["Co", "4f", 0.25, 0.25, 0.5], ["Sb", "4i", 0.166, 0, 0.8259], ["Sb", "4i", 0.168, 0, 0.5077], ["Sb", "8j", 0.0005, 0.3403, 0.3334], ["Sb", "8j", 0.1595, 0.1675, 0.1601]]}}, "notes_on_the_results": {"notes": ["The states at the Fermi level are averaged over about 0.1 eV. Its bands overlap so little that this average may be what gives it most of them, so they and the Sommerfeld coefficient are only rough.", "The formation energy is relative to ferromagnetic bcc Fe, ferromagnetic fcc Co (lower in r²SCAN than its usual form) and rhombohedral Sb.", "The relaxed crystal is itself among the listed phases, one from Alexandria.", "Any gap is under 0.05 eV, as the valence and conduction bands touch or nearly do. They are at most 0.02 eV apart.", "With spin–orbit coupling any gap is at most 0.02 eV.", "Its bands, in r²SCAN, touch or overlap only slightly, and that functional can close a real gap."]}, "run_times": {"relaxation_and_ground_state": ["The learned potential PET-OMat, first guess at the structure, which DFT may not use (16 atoms): 11 s on 4 vCPUs (AMD EPYC).", "r²SCAN single point (16 atoms, 3×3×3 k-mesh, spin-polarised): 25 s on 4 vCPUs (AMD EPYC).", "r²SCAN single point, 20 runs: from 11 s (16 atoms, 108 k-points, light settings) to 1.8 min (32 atoms, 72 k-points, spin-polarised, light settings) on 16 vCPUs, summing to 13 min.", "r²SCAN relaxation, 2 runs (16 atoms, 105 k-points, spin-polarised): 47 s (7 steps) and 94 s (6 steps) on 16 vCPUs.", "r²SCAN single point, 2 runs (16 atoms, spin-polarised, light settings): 4.3 min (105 k-points) and 4.9 min (96 k-points) on 16 vCPUs.", "r²SCAN single point with band energies, 3 runs (32 atoms, 128 k-points, spin-polarised): from 66 s (bands at 21 k-points) to 7.2 min (bands at 115 k-points) on 16 vCPUs, summing to 9.5 min.", "r²SCAN single point with density of states (32 atoms, 36 k-points, 288-point k-mesh for the density of states, spin-polarised): 4.9 min on 16 vCPUs (AMD EPYC).", "r²SCAN+SOC single point with density of states (32 atoms, 36 k-points, 288-point k-mesh for the density of states): 64 min on 16 vCPUs (AMD EPYC).", "r²SCAN+SOC single point with band energies (32 atoms, 36 k-points, bands at 14 k-points): 2.4 min on 16 vCPUs (AMD EPYC).", "Together these used 28 vCPU-hours."]}}